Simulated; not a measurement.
{"formula": "Ba(O2)2", "space_group": "P2_1/c", "property": "surface energy and band edges", "of": {"face": "(0 1 1)", "termination": "O, with O at 0.63 Å, Ba at 2.32 Å, 2 O at 2.58 Å and O at 3.27 Å beneath it as cut"}, "method": {"name": "r²SCAN on a slab", "program": "dft"}, "notes": ["The cut isn't flat, but goes round some atoms.", "The cut breaks 14.7 Ba–O (2.76 to 2.86 Å) bonds per nm², for the two new faces together.", "The slab is bare and stoichiometric. A learned potential (PET-OMat) chose its cut and starting positions, from which r²SCAN relaxed it, with its middle held.", "The remaining notes are on the crystal's structure and ground state.", "Where the moments lie on non-metals, the gap in r²SCAN can be far narrower than a hybrid functional's.", "r²SCAN can choose the wrong magnetic order, or give one to a crystal that really has none."], "caution": "Some of these results are doubtful; see the notes after them.", "structure": {"cell": {"a": 4.229, "b": 10.236, "c": 8.099, "beta": 104.63}, "sites": [["Ba", "4e", 0.1848, 0.1618, 0.3193], ["O", "4e", 0.1315, 0.0728, 0.7303], ["O", "4e", 0.2267, 0.7081, 0.5076], ["O", "4e", 0.2945, 0.0129, 0.6326], ["O", "4e", 0.4209, 0.7122, 0.4024]], "relaxed_in": "r²SCAN", "starting_structure": "a calculated one from the Alexandria database", "slab": {"atoms": 60, "thickness_A": 18.7, "surface_cell": {"a": 4.23, "b": 13.05, "gamma": 99.0}}}, "values": {"surface_energy_J_per_m2": null, "ionisation_energy_eV": null, "electron_affinity_eV": null}, "ground_state": {"method": "r²SCAN", "program": "dft", "energy_above_hull_meV_per_atom": 57, "magnetic_order": "ferromagnetic", "kind_of_order_is_decided_in_this_method": false}, "notes_on_the_results": {"notes": ["More than 3.5 Å below the face, neighbouring atoms move 0.7 Å against each other as the slab relaxes, so it may no longer be a piece of this crystal. So its figures are unreliable, and none is given as a value.", "The remaining notes are on the crystal's structure and ground state.", "Started from a learned potential's guess instead, DFT relaxes the crystal into another form, with space group P2_1/c and 16.13 Å³ per atom, which is 14 meV per atom lower, and which the energy above the hull doesn't count."], "on_the_method": {"known_error": "None applies, since it gives no value."}}, "run_times": {"this_property": ["The learned potential PET-OMat, first guess at the structure, which DFT may not use (20 atoms): 12 s on 4 vCPUs (AMD EPYC).", "The learned potential PET-OMat, screening and relaxations of candidate slabs, 4 runs: from 2.3 min (at most 96 atoms, 1 face) to 10 min (at most 96 atoms, 12 faces) on 16 vCPUs, summing to 22 min.", "r²SCAN relaxation in a fixed cell, 10 runs (spin-polarised, cell with vacuum): from 2.2 min (40 atoms, 18 k-points, 15 steps) to 8.3 min (40 atoms, 36 k-points, 19 steps) on 16 vCPUs (AMD EPYC), summing to 40 min.", "r²SCAN single point, 15 runs (spin-polarised): from 12 s (20 atoms, 105 k-points) to 6.5 min (60 atoms, 78 k-points, cell with vacuum) on 16 vCPUs, summing to 31 min.", "r²SCAN single point with band energies, 4 runs (spin-polarised): from 10 s (20 atoms, 56 k-points, bands at 1 k-point) to 7.8 min (60 atoms, 78 k-points, bands at 21 k-points, cell with vacuum) on 16 vCPUs (AMD EPYC), summing to 14 min.", "r²SCAN single point with band energies (20 atoms, 20 k-points, bands at 1 k-point, spin-polarised): 14 s on 4 vCPUs (AMD EPYC).", "HSE06 single point with band energies (20 atoms, 20 k-points, bands at 3 k-points, spin-polarised): 36 s on 16 vCPUs (AMD EPYC).", "HSE06 single point (40 atoms, 8 k-points, spin-polarised, cell with vacuum): 2.9 min on 16 vCPUs (AMD EPYC).", "Together these used 29 vCPU-hours.", "These runs were for 5 cuts of its faces together."]}}